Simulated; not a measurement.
{"formula": "W2MoCoB3", "space_group": "Cmcm", "property": "plasma frequency and Fermi velocity", "method": {"name": "r²SCAN", "program": "The DFT code and BoltzTraP2 26.3.1", "known_error": "In our tests on 28 metals, its plasma frequencies missed the measured ones by 13% in the median and were mostly too high, most of all in the magnets Fe and FeSn, at 1.7 and 2.6 times the measured."}, "notes": ["BoltzTraP2 interpolated the bands from 4626 irreducible k-points. The sums over the Fermi surface are at 300 K, without spin–orbit coupling. The plasma frequency is Drude's, unscreened. All electrons are taken to have one mean free path λ, which isn't calculated. Correlations that make electrons heavier are left out.", "The remaining notes are on the crystal's structure and ground state.", "r²SCAN puts the magnetic metals Cr, Fe and Co too low in energy beside many of their compounds, so one that has been made can seem unstable, most of all where that element is among its competing phases."], "values": {"plasma_frequency_eV": 3.09, "rms_fermi_velocity_1e5_m_per_s": 2.91, "resistivity_times_mean_free_path_1e-16_ohm_m2": 17.0, "lowest_plasma_frequency_eV": 2.74, "highest_plasma_frequency_eV": 3.38, "resistivity_times_mean_free_path_along_best_axis_1e-16_ohm_m2": 14.2, "resistivity_times_mean_free_path_along_worst_axis_1e-16_ohm_m2": 22.6}, "structure": {"cell": {"a": 3.162, "b": 8.409, "c": 10.732}, "sites": [["W", "8f", 0, 0.2884, 0.1062], ["Mo", "4c", 0, 0.001, 0.25], ["Co", "4a", 0, 0, 0], ["B", "4c", 0, 0.7079, 0.25], ["B", "8f", 0, 0.4148, 0.6022]], "relaxed_in": "r²SCAN", "starting_structure": "a calculated one, made by putting other elements into a structure from the Materials Project or the Crystallography Open Database and relaxing it with the learned potential PET-OMat"}, "ground_state": {"method": "r²SCAN", "program": "dft", "energy_above_hull_meV_per_atom": 3, "magnetic_order": "none"}, "notes_on_the_results": {"notes": ["The plasma frequency is 3.38 eV along c, 3.11 along a and 2.74 along b, with a root mean square of 3.09. On their own k-mesh, these sums have 0.44 states per eV and atom at the Fermi level.", "The resistivity times λ is 14.2 × 10⁻¹⁶ Ω m² along c, 16.2 along a and 22.6 along b, with a harmonic mean of 17.0."]}, "run_times": {"this_property": ["r²SCAN single point with band energies, 13 runs (14 atoms, 324 k-points): from 11 s (bands at 96 k-points) to 34 s (bands at 1,157 k-points) on 16 vCPUs (AMD EPYC), summing to 4.7 min.", "BoltzTraP2, band interpolation and Boltzmann transport, 4 runs (14 atoms, 9 bands): from 3 s (96 irreducible k-points) to 19 s (1,831 irreducible k-points) on 4 vCPUs (AMD EPYC), summing to 32 s.", "BoltzTraP2, band interpolation and Boltzmann transport (14 atoms, 9 bands, 4,626 irreducible k-points): 65 s on 32 vCPUs (Intel Xeon).", "Together these used 1.9 vCPU-hours."]}}